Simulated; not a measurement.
{"formula": "SrRu3O12", "space_group": "R3c", "property": "phonon spectrum", "method": {"name": "harmonic phonons by finite displacements in r²SCAN", "program": "Our DFT code for the forces and phonopy 4.13 for the interpolation, with our own scripts for the force constants and sums", "known_error": "In our tests of r²SCAN, 11 of 136 crystals with a measured structure had an imaginary mode, and in 7 crystals whose lowest mode was at 20i to 73i cm⁻¹, VASP's lay within 9 cm⁻¹ of it."}, "notes": ["The electrons are smeared by 0.15 eV, which weakens any anomaly that comes from the Fermi surface.", "The zone's boundary is listed only where a wave doubles the cell.", "r²SCAN can invent an imaginary mode in a magnetic metal: in our test it gave a stable ferromagnet (hcp Co) a large one, in two programs.", "The k-points can move a metal's low modes far: in our tests a denser mesh raised one by half in one metal, and made a large imaginary one real in another.", "The spectrum is that of this magnetic state, and weak moments that the real metal lacks could hide an instability.", "A negative frequency is an imaginary one.", "Wavevectors q are in the reciprocal axes of the conventional cell.", "The remaining notes are on the crystal's structure and ground state.", "Without a U, r²SCAN can turn an insulating oxide or halide with moments into a metal.", "r²SCAN can give a metal moments that are too large, or that the real one lacks, and can choose the wrong order."], "caution": "Some of these results are doubtful; see the notes after them.", "structure": {"cell": {"a": 8.785, "c": 28.5}, "sites": [["Sr", "6a", 0, 0, 0], ["Ru", "18b", 0.0139, 0.3632, 0.2738], ["O", "18b", 0.0176, 0.4733, 0.3241], ["O", "18b", 0.0773, 0.2325, 0.5619], ["O", "18b", 0.0867, 0.5354, 0.9501], ["O", "18b", 0.0962, 0.5402, 0.5977]], "relaxed_in": "r²SCAN", "starting_structure": "a calculated one from the Alexandria database"}, "values": {"has_imaginary_modes": null, "highest_frequency_cm-1": 971, "optical_frequencies_at_gamma_cm-1": [-13, -13, 19, 19, 28, 30, 30, 32, 44, 44, 44, 55, 55, 56, 63, 63, 72, 72, 74, 90, 95, 97, 97, 101, 103, 106, 106, 114, 114, 120, 120, 128, 132, 133, 133, 151, 158, 158, 173, 230, 230, 236, 236, 249, 250, 263, 263, 269, 274, 276, 276, 302, 302, 305, 305, 308, 308, 315, 315, 315, 319, 321, 329, 340, 340, 341, 341, 343, 345, 822, 822, 830, 830, 851, 883, 885, 885, 893, 893, 897, 897, 899, 902, 902, 904, 925, 935, 959, 959, 960, 960, 968, 969], "frequencies_at_zone_boundary_cm-1": {"q = (0, 1/2, 1)": [1, 1, 12, 14, 19, 20, 22, 27, 32, 33, 37, 39, 41, 44, 45, 54, 63, 67, 72, 72, 75, 81, 84, 85, 90, 91, 99, 104, 105, 108, 118, 118, 118, 122, 125, 129, 135, 141, 142, 158, 165, 169, 231, 232, 237, 238, 246, 248, 260, 261, 269, 270, 279, 280, 303, 303, 304, 306, 308, 308, 311, 312, 318, 320, 322, 326, 340, 340, 342, 342, 344, 345, 822, 833, 836, 842, 847, 860, 885, 887, 890, 894, 898, 899, 900, 901, 901, 904, 928, 931, 957, 958, 961, 961, 970, 971], "q = (0, 0, 3/2)": [7, 7, 7, 7, 29, 29, 29, 29, 29, 29, 36, 36, 42, 42, 42, 42, 69, 69, 69, 69, 70, 70, 88, 88, 99, 99, 99, 99, 99, 99, 118, 118, 118, 118, 131, 131, 148, 148, 148, 148, 162, 162, 233, 233, 233, 233, 250, 250, 269, 269, 269, 269, 271, 271, 304, 304, 304, 304, 311, 311, 311, 311, 319, 319, 324, 324, 341, 341, 341, 341, 344, 344, 826, 826, 826, 826, 866, 866, 890, 890, 890, 890, 899, 899, 899, 899, 902, 902, 930, 930, 960, 960, 960, 960, 969, 969], "q = (1/2, 0, 1/2)": [10, 10, 18, 18, 22, 22, 27, 27, 32, 32, 39, 39, 46, 46, 52, 52, 64, 64, 69, 69, 76, 76, 81, 81, 90, 90, 101, 101, 103, 103, 118, 118, 121, 121, 127, 127, 148, 148, 149, 149, 162, 162, 231, 231, 238, 238, 246, 246, 261, 261, 269, 269, 280, 280, 303, 303, 305, 305, 307, 307, 313, 313, 319, 319, 324, 324, 340, 340, 342, 342, 345, 345, 828, 828, 833, 833, 861, 861, 886, 886, 890, 890, 898, 898, 900, 900, 904, 904, 930, 930, 958, 958, 960, 960, 970, 970]}, "dispersion_cm-1": {"(ζ, 0, 0)": {"ζ = 0": [-13, -13, 0, 0, 0, 19, 19, 28, 30, 30, 32, 44, 44, 44, 55, 55, 56, 63, 63, 72, 72, 74, 90, 95, "…", 935, 959, 959, 960, 960, 968, 969], "ζ = 3/4*": [5, 6, 12, 15, 16, 25, 27, 28, 31, 32, 38, 40, 41, 43, 48, "…", 958, 960, 960, 970, 970], "ζ = 3/2": [1, 1, 12, 14, 19, 20, 22, 27, 33, 33, 37, 39, 41, 44, 45, "…", 958, 961, 961, 970, 971]}, "(ζ, ζ, 0)": {"ζ = 0": [-13, -13, 0, 0, 0, 19, 19, 28, 30, 30, 32, 44, 44, 44, 55, 55, 56, 63, 63, 72, 72, 74, 90, 95, "…", 935, 959, 959, 960, 960, 968, 969], "ζ = 1/3*": [6, 10, 13, 17, 19, 20, 22, 28, 32, 35, 38, 39, 43, 44, 51, "…", 957, 957, 961, 961, 971, 971], "ζ = 1/2": [1, 1, 12, 14, 19, 20, 22, 27, 33, 33, 37, 39, 41, 44, 45, "…", 958, 961, 961, 970, 971]}, "(0, 0, ζ)": {"ζ = 0": [-13, -13, 0, 0, 0, 19, 19, 28, 30, 30, 32, 44, 44, 44, 55, 55, 56, 63, 63, 72, 72, 74, 90, 95, "…", 935, 959, 959, 960, 960, 968, 969], "ζ = 3/4": [-11, -11, 14, 14, 19, 19, 19, 29, 31, 31, 32, 42, 42, 42, 50, 50, 60, 66, 66, 71, 71, 75, 89, "…", 934, 959, 959, 960, 960, 968, 969], "ζ = 3/2": [7, 7, 7, 7, 29, 29, 29, 29, 29, 29, 36, 36, 42, 42, 42, 42, 69, 69, 69, 69, 70, 70, 88, 88, 99, 99, 99, 99, 99, 99, 118, 118, 118, 118, 131, 131, 148, 148, 148, 148, 162, 162, 233, 233, 233, 233, "…", 899, 899, 899, 899, 902, 902, 930, 930, 959, 959, 959, 959, 969, 969]}}, "density_of_states": {"bin_width_cm-1": 50, "percent_of_modes": [15, 13, 12, 3, 6, 6, 19, 0, 0, 0, 0, 0, 0, 0, 0, 0, 4, 9, 6, 6], "percent_imaginary": 0.5}, "mean_frequency_cm-1": null, "zero_point_energy_meV_per_atom": null, "vibrational_entropy_J_per_K_mol_atoms": null, "isochoric_heat_capacity_J_per_K_mol_atoms": null}, "ground_state": {"method": "r²SCAN", "program": "our DFT code", "energy_above_hull_meV_per_atom": 127, "magnetic_order": "ferromagnetic", "kind_of_order_is_decided_in_this_method": false}, "notes_on_the_results": {"notes": ["The force constants are from frozen waves at 4 distinct wavevectors, on a superlattice that is at least 17 Å across. The softest waves were calculated again with more k-points. One more wave was calculated, where the interpolation was imaginary. 2 further waves were calculated apart, and the interpolation doesn't use them.", "It isn't settled whether any mode is imaginary. The lowest calculated mode is 13i cm⁻¹ at Γ. That mode's stiffness is within the calculation's noise of zero. It has 58% of its kinetic energy on Ru and 42% on O. O moves furthest.", "The sums over the modes don't count as values, since they need every mode to be real, which is in doubt. With every imaginary mode, which is 0.5% of all, taken as a real one of the same size, the sums over the zone give a mean frequency of 352 cm⁻¹, a zero-point energy of 65.4 meV per atom, and at 298 K an entropy of 30.7 and a heat capacity of 18.9 J/(K·mol of atoms). The lowest gap in the spectrum runs from 173 to 230 cm⁻¹.", "It's calculated as a metal, without LO–TO splitting, so if the real crystal has a gap, the top of each band of modes may be too low.", "The forces are those of its calculated ferromagnetic order at 0 K.", "The dispersion's lines are in the reciprocal axes of the conventional cell, and run from Γ up to the wave that doubles the primitive cell. A point with * is interpolated, which is least sure for the lowest branches, and can make a real mode imaginary. Here the interpolation may well make the lowest modes too soft. Only the lowest and the highest modes are listed, and … stands for the rest.", "The remaining notes are on the crystal's structure and ground state.", "The magnetic order is undecided, since the lowest states are too close to rank with confidence.", "The ground state's Fermi level lies about 0.2 eV above a gap of about 2.5 eV, with 4 electrons between them for every 32 atoms."]}, "run_times": {"this_property": ["Our DFT code, r²SCAN single point, 182 runs (spin-polarised): from 68 s (32 atoms, 60 k-points) to 14 min (64 atoms, 64 k-points) on 16 vCPUs (AMD EPYC), summing to 17 h.", "Our DFT code, r²SCAN single point, 272 runs (spin-polarised): from 3.9 min (64 atoms, 100 k-points) to 13 min (160 atoms, 12 k-points) on 32 vCPUs, summing to 31 h.", "phonopy, phonon spectrum and thermal properties from given force constants (32 atoms): 3 s on 4 vCPUs (Intel Xeon).", "phonopy, phonon density of states from given force constants (32 atoms): 2 s on 4 vCPUs (AMD EPYC).", "phonopy, phonon dispersion from given force constants (32 atoms): 2 s on 4 vCPUs (AMD EPYC).", "Together these used 1276 vCPU-hours."]}}